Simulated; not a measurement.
{"molecule": "CF3COOH", "what": "The cross section and rate for the ionisation of trifluoroacetic acid by electrons, with its polarisability, in the gas", "formula": "C2HF3O2", "smiles": "FC(F)(F)C(O)=O", "about": "Each species is calculated as one molecule in vacuum, in its lowest form found. Molecules are chosen to fill series, and some have never been made.", "series": ["The ions of the acids RCOOH, in the gas"], "method": {"structure": "The lowest form found of the neutral, a singlet, from starts that the learned potential OrbMol-v2 proposed. It was relaxed in ωB97X-D3(BJ), in PySCF.", "cross_section": "The binary-encounter-Bethe (BEB) model of Kim and Rudd (Phys. Rev. A 50, 3954), a formula with no fitted constant, on the binding and kinetic energies of Hartree–Fock orbitals from PySCF 2.15.1. Those are in def2-TZVP. The level with the largest share (100%) of the orbital that ωB97X-D3(BJ)'s ion lacks is moved to ωB97M-V's vertical ionisation energy, as is any that lies above that, and the others keep Hartree–Fock's energies, which are often too deep. The rates depend strongly on those levels, so they're rougher than the peak. It's the total over all the ions that a collision gives, but leaves out excitation followed by autoionisation. Orbitals of like energies are listed together.", "on_G₀W₀'s_levels": "The same sum, on ωB97X-D3(BJ)'s orbitals in that basis, with their binding energies from PySCF's G₀W₀ (density-fitted, by analytic continuation), and with no level moved. Each estimates a band of the photoelectron spectrum, without spin–orbit coupling, though beyond about 20 eV a real band often breaks up into satellites. Levels that DFT puts deeper than 40 eV only keep DFT's energies, and are marked so. A level's make-up is Löwdin's, in the free atoms' orbitals.", "dipole_and_polarisability": "ωB97M-V without its VV10 term, in PySCF, with all electrons in x2c-TZVPPall and diffuse functions. The polarisability is the electronic part alone, from the dipole in small static fields."}, "checks_against_measurements": ["On 13 measured peak cross sections of main-group molecules (etchants, CO2 and halides of Si, Ga, Ge and Sn), BEB on Hartree–Fock's levels is off by a mean of 1.54 Å² (20.6%), and it misses the limits that were set beforehand (20% in values, 50% in their differences, and 85% of those with the right sign). Its mean signed error is -9.8%, and its largest is 3.71 Å². Its differences between related molecules are 38% off, and 10 of the 11 that are clearly not zero have the right sign. On those 13, BEB on G₀W₀'s levels is off by 22.7%, and misses the limits too. On 7 more (alcohols, oxides of nitrogen and C2H2), which are too few to judge, the two are off by 12.5% and 20.6%, or 16.1% and 19.5% with a rough value for SiMe4.", "The rates, and the cross sections away from the peak, aren't checked.", "On 240 measured photoelectron bands up to 20 eV, of 50 small closed-shell molecules with no metal (matched in order), G₀W₀ is off by a mean of 0.24 eV (1.6%) and at most 1.0 eV, which passes the limit of 3% that was set beforehand. On 58 measured first bands of closed shells, many with heavy atoms, G₀W₀ is off by a mean of 0.15 eV (1.3%) and at most 0.5 eV, which passes the limit of 3% that was set beforehand. Radicals' aren't checked.", "On 16 measured polarisabilities (of hydrides, halides, three metallocenes and OsO4), ωB97M-V is off by a mean of 0.31 Å³ (3.6%), which passes the limit of 6% that was set beforehand, as do its trends. Its mean signed error is -2.2%, and its largest is 0.93 Å³. Its differences between related molecules are 11% off, and 23 of the 23 that are clearly not zero have the right sign."], "vertical_ionisation_energy_eV": {"ωB97M-V": 11.9, "PBE0-D3(BJ)": 11.74, "r²SCAN-D4": 11.5, "B2GP-PLYP-D3(BJ)": 12.07, "CCSD(T)": 12.07}, "Hartree–Fock_orbitals_[binding_eV,kinetic_eV,electrons]": [[13.7, 68.9, 2, "moved to the ionisation energy"], [14.4, 60.9, 2], [16.8, 71.0, 2], [18.1, 64.3, 2], [18.3, 92.6, 2], [18.7, 86.8, 4], [18.9, 72.5, 2], [19.9, 82.5, 4], [20.3, 67.6, 2], [22.3, 64.8, 2], [23.1, 73.9, 4], [25.0, 67.5, 2], [28.5, 65.3, 2], [38.5, 77.0, 2], [41.2, 69.0, 2], [45.1, 105.0, 4], [47.7, 90.9, 2], [312.6, 436.3, 4], [561.3, 794.4, 4], [717.3, 1013.4, 6]], "BEB_cross_section_Å²": {"12 eV": 0.00498, "15 eV": 0.19, "20 eV": 0.828, "30 eV": 3.18, "50 eV": 6.14, "70 eV": 7.49, "100 eV": 8.17, "200 eV": 7.59, "500 eV": 5.05, "1000 eV": 3.22}, "its_peak": {"eV": 116, "Å²": 8.23}, "BEB_rate_coefficient_for_Maxwellian_electrons_m³_per_s": {"kT = 2 eV": {"value": 2.9e-17, "with_the_methods'_highest_and_lowest_ionisation_energies": [2.7e-17, 3.5e-17]}, "kT = 3 eV": {"value": 3.7e-16, "with_the_methods'_highest_and_lowest_ionisation_energies": [3.5e-16, 4.1e-16]}, "kT = 5 eV": {"value": 3.8e-15, "with_the_methods'_highest_and_lowest_ionisation_energies": [3.7e-15, 4e-15]}, "kT = 10 eV": {"value": 3.1e-14, "with_the_methods'_highest_and_lowest_ionisation_energies": [3.1e-14, 3.2e-14]}}, "on_G₀W₀'s_levels": {"G₀W₀_levels_[binding_eV,kinetic_eV,electrons,make-up]": [[12.2, 70.9, 2, "81% O 2p"], [13.4, 65.0, 2, "96% O 2p"], [15.1, 75.6, 2, "41% O 2p, 36% F 2p"], [15.8, 96.6, 2, "100% F 2p"], [16.3, 89.6, 4, "90% F 2p"], [16.9, 75.5, 4, "57% F 2p, 30% O 2p"], [17.5, 64.0, 2, "47% F 2p, 31% O 2p"], [17.5, 82.6, 2, "88% F 2p"], [18.1, 69.2, 2, "67% O 2p, 22% O 2s"], [20.3, 66.6, 2, "40% F 2p, 27% O 2p"], [21.0, 73.2, 4, "64% F 2p"], [22.8, 71.4, 2, "42% F 2p, 20% O 2p"], [25.4, 64.7, 2, "26% C 2p, 22% C 2s"], [33.2, 78.4, 2, "62% O 2s, 26% C 2p"], [35.6, 69.4, 2, "57% O 2s, 21% C 2s"], [38.8, 105.3, 4, "81% F 2s"], [40.1, 89.1, 2, "67% F 2s, 22% C 2s", "DFT's"], [285.8, 435.7, 4, "100% C 1s", "DFT's"], [524.6, 793.8, 4, "100% O 1s", "DFT's"], [675.3, 1012.8, 6, "100% F 1s", "DFT's"]], "BEB_cross_section_Å²": {"15 eV": 0.211, "20 eV": 1.34, "30 eV": 4.2, "50 eV": 7.53, "70 eV": 8.95, "100 eV": 9.59, "200 eV": 8.75, "500 eV": 5.74, "1000 eV": 3.65}, "its_peak": {"eV": 110, "Å²": 9.62}, "BEB_rate_coefficient_for_Maxwellian_electrons_m³_per_s": {"kT = 2 eV": 3.6e-17, "kT = 3 eV": 5e-16, "kT = 5 eV": 5.2e-15, "kT = 10 eV": 4e-14}, "agreement": "Its first level, at 12.19 eV, is 2% above ωB97M-V's vertical ionisation energy. Its peak is 17% above that on Hartree–Fock's levels, and its rate at kT = 3 eV is 37% above theirs."}, "in_ωB97M-V": {"dipole_moment_D": 2.18, "mean_polarisability_Å³": 5.37}, "atoms_in_ωB97X-D3(BJ)_Å": "F 0.000 0.000 0.000; C 0.123 0.421 -1.265; F -0.270 -0.567 -2.078; F -0.677 1.464 -1.446; C 1.593 0.808 -1.565; O 2.391 -0.241 -1.362; O 1.930 1.894 -1.925; H 3.298 0.035 -1.562", "run_times": ["ωB97X-D3(BJ) relaxations of a neutral species, with its vibrations, and its single points in four functionals and with spin–orbit coupling, and its ions at that structure, its Hartree–Fock orbitals and its dipole in small fields, in PySCF (8 atoms): 586 s on 4 vCPUs (AMD EPYC).", "ωB97X-D3(BJ) single points of a neutral and its cation, with the neutral's Hartree–Fock orbitals and G0W0 levels, in PySCF (8 atoms): 47 s on 4 vCPUs (AMD EPYC)."]}